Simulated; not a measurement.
{"formula": "ZnP2O6", "space_group": "Cc", "property": "surface energy and band edges", "of": {"face": "(0 1 0)", "termination": "2 O (out of 3 O), with P (out of PO) at 1.34 Å, PO at 1.49 Å, O (out of PO) at 1.96 Å, ZnO at 2.06 Å, 2 O at 2.22 Å, O at 2.39 Å, O at 2.48 Å, Zn at 2.79 Å, O at 3.04 Å, O (out of 3 O) at 3.27 Å and P2O at 3.44 Å beneath it as cut"}, "method": {"name": "r²SCAN on a slab", "program": "dft"}, "notes": ["The cut isn't flat, but goes round some atoms.", "The cut breaks 6.4 Zn–O (1.91 to 1.96 Å) bonds per nm², for the two new faces together.", "The slab is bare and stoichiometric. A learned potential (PET-OMat) chose its cut and starting positions, from which r²SCAN relaxed it, with its middle held.", "The remaining notes are on the crystal's structure and ground state.", "A real form can lie above another if it is made at high pressure or temperature. DFT can also misrank two forms, as r²SCAN puts rutile above anatase, and hcp Co above bcc.", "The gap in r²SCAN is typically 20 to 30% too narrow, by our tests."], "caution": "Some of these results are doubtful; see the notes after them.", "structure": {"cell": {"a": 7.658, "b": 7.628, "c": 16.346, "beta": 92.07}, "sites": [["Zn", "4a", 0, 0.0993, 0], ["Zn", "4a", 0.0896, 0.1937, 0.2155], ["P", "4a", 0.176, 0.2105, 0.7435], ["P", "4a", 0.1893, 0.4806, 0.3554], ["P", "4a", 0.4108, 0.0176, 0.9727], ["P", "4a", 0.4153, 0.2705, 0.108], ["O", "4a", 0.0016, 0.4328, 0.3895], ["O", "4a", 0.0361, 0.3027, 0.6817], ["O", "4a", 0.1177, 0.0316, 0.7657], ["O", "4a", 0.1542, 0.3242, 0.8235], ["O", "4a", 0.2195, 0.3607, 0.2857], ["O", "4a", 0.2204, 0.0371, 0.9563], ["O", "4a", 0.2331, 0.2084, 0.1201], ["O", "4a", 0.3212, 0.4926, 0.4238], ["O", "4a", 0.3515, 0.2314, 0.7088], ["O", "4a", 0.4501, 0.4618, 0.0974], ["O", "4a", 0.478, 0.1515, 0.506], ["O", "4a", 0.4881, 0.1711, 0.0307]], "relaxed_in": "r²SCAN", "starting_structure": "a measured one from the Crystallography Open Database", "slab": {"atoms": 108, "thickness_A": 11.4, "surface_cell": {"a": 7.66, "b": 16.35, "gamma": 87.9}}}, "values": {"surface_energy_J_per_m2": null, "ionisation_energy_eV": null, "electron_affinity_eV": null}, "ground_state": {"method": "r²SCAN", "program": "dft", "energy_above_hull_meV_per_atom": 15, "magnetic_order": "none"}, "notes_on_the_results": {"notes": ["More than 3.5 Å below the face, neighbouring atoms move 0.8 Å against each other as the slab relaxes, so it may no longer be a piece of this crystal. So its figures are unreliable, and none is given as a value.", "The remaining notes are on the crystal's structure and ground state.", "The crystal lies 15 meV per atom above another structure of this formula, a measured one (COD 1007095) in space group C2/c."], "on_the_method": {"known_error": "None applies, since it gives no value."}}, "run_times": {"this_property": ["The learned potential PET-OMat, first guess at the structure, which DFT may not use (36 atoms): 17 s on 4 vCPUs (AMD EPYC).", "The learned potential PET-OMat, screening and relaxations of candidate slabs, 5 runs: from 4.5 min (at most 128 atoms, 1 face) to 14 min (at most 128 atoms, 13 faces) on 16 vCPUs, summing to 43 min.", "r²SCAN single point, 17 runs: from 15 s (36 atoms, 40 k-points) to 10 min (180 atoms, 32 k-points, cell with vacuum) on 16 vCPUs, summing to 50 min.", "r²SCAN relaxation in a fixed cell, 3 runs (3 k-points, cell with vacuum): from 52 s (108 atoms, 8 steps) to 2.5 min (180 atoms, 10 steps) on 16 vCPUs (AMD EPYC), summing to 4.4 min.", "r²SCAN single point with band energies (180 atoms, 6 k-points, bands at 14 k-points, cell with vacuum): 5.5 min on 16 vCPUs (AMD EPYC).", "r²SCAN single point with band energies, 2 runs (36 atoms, bands at 1 k-point): 19 s (16 k-points) and 20 s (15 k-points) on 4 vCPUs (AMD EPYC).", "HSE06 single point with band energies (36 atoms, 15 k-points, bands at 1 k-point): 28 s on 16 vCPUs (AMD EPYC).", "HSE06 single point (108 atoms, 2 k-points, cell with vacuum): 1.9 min on 16 vCPUs (AMD EPYC).", "Together these used 28 vCPU-hours.", "These runs were for 5 cuts of its faces together."]}}